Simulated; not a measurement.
{"formula": "NpCl2F2", "space_group": "P-1", "property": "relaxed structure and formation energy", "method": {"name": "r²SCAN+rVV10", "program": "dft", "known_error": "On compounds of Pa to Cm in our tests, with or without rVV10, it missed over 50 measured formation enthalpies by 0.07 to 0.08 eV per atom and 147 volumes by 2.2% on average."}, "notes": ["A learned potential took the relaxation's first steps, and DFT finished it. No distortion of lower symmetry was looked for, except any that an order of spins or orbitals brings, so the crystal may be unstable against one.", "The values with spin–orbit coupling rest on a further run, with no atom moved and the spins started along c. All the others leave it out. With Pa to Cm we haven't tested the coupling's effect on the formation energy against measurement, and it can differ much between functionals and between programs.", "The hull is built from a list of measured and predicted phases of these elements, in the same method. Most of those were relaxed by a learned potential and then loosely by DFT, which in a few left the potential's cell as it was.", "In our tests the cohesive energies of Th to Cm missed by up to 1 eV per atom.", "A label such as Cl1 counts that element's sites, in the structure's order.", "The formation energy is relative to α-Np, Cl₂ molecules and F₂ molecules.", "Our list of phases has no other structure of this formula, so none was compared.", "A partly filled 5f shell has several states in r²SCAN, and a calculation can end in one that is up to 0.1 eV per atom above the lowest, with another gap and another ranking of the magnetic orders. An order of the 5f electrons can distort a crystal far more here than it really does: in our tests it strained a cubic one by 3.5%.", "The moments on neptunium are the spins alone, without the orbital moment, which opposes the spin and is usually as large or larger. The real moments on neptunium, and their order, may be quite different, or they may vanish.", "Neptunium has no stable isotope, so this crystal is radioactive.", "With spin–orbit coupling a gap in r²SCAN+rVV10 is usually too narrow, so it needn't be nearer the real one than the gap without.", "r²SCAN+rVV10 can choose the wrong magnetic order, or give one to a crystal that really has none."], "values": {"formation_energy_eV_per_atom": -3.021, "energy_above_hull_meV_per_atom": 68, "cohesive_energy_eV_per_atom": 4.88, "band_gap_eV": 1.45, "gap_is_direct": false, "least_direct_gap_eV": 1.5, "density_g_per_cm3": 5.27, "volume_Å3_per_atom": 21.81, "magnetic_order": "antiferromagnetic", "kind_of_order_is_decided_in_this_method": true, "net_moment_μB_per_formula_unit": 0.0, "formation_energy_with_spin_orbit_eV_per_atom": -3.018, "band_gap_with_spin_orbit_eV": 1.33, "dimensions_of_bonding": 2, "is_polar": false, "nearest_neighbours_Å": {"Np–F": 2.21, "Np–Cl": 2.5}, "neighbours": {"Np": "4 F (2 at 2.21, 1 at 2.31 and 1 at 2.32 Å) and 3 Cl (1 at 2.50, 1 at 2.65 and 1 at 2.84 Å)", "Cl1": "2 Np at 2.65 and 2.84 Å (105° apart)", "Cl2": "1 Np at 2.50 Å", "F1": "2 Np at 2.21 and 2.32 Å (113° apart)", "F2": "2 Np at 2.21 and 2.31 Å (113° apart)"}, "shortest_distances_of_other_pairs_Å": {"Np–Np": 3.78}, "lowest_mixture_of_other_formulas": [{"formula": "NpF4", "space_group": "C2/c", "share_of_atoms": 0.5, "formation_energy_eV_per_atom": -3.992, "structure_is_from": "the Materials Project"}, {"formula": "NpCl4", "space_group": "I4_1/a", "share_of_atoms": 0.5, "formation_energy_eV_per_atom": -2.186, "structure_is_by_analogy": true}], "energy_above_that_mixture_meV_per_atom": 68}, "structure": {"cell": {"a": 6.192, "b": 6.228, "c": 6.298, "alpha": 108.99, "beta": 90.91, "gamma": 106.91}, "sites": [["Np", "2i", 0.2214, 0.2957, 0.0358], ["Cl", "2i", 0.0044, 0.6279, 0.2794], ["Cl", "2i", 0.4488, 0.1915, 0.297], ["F", "2i", 0.0834, 0.9126, 0.8252], ["F", "2i", 0.4921, 0.6696, 0.1692]], "relaxed_in": "r²SCAN+rVV10", "before_relaxation": {"source": "a calculated one, made by putting other elements into a structure from the Materials Project or the Crystallography Open Database and relaxing it with the learned potential PET-OMat", "space_group": "C2/m", "cell": {"a": 10.635, "b": 7.167, "c": 7.074, "beta": 93.36}, "sites": [["Np", "4i", 0.1947, 0, 0.4456], ["Cl", "4i", 0.045, 0, 0.7359], ["Cl", "4i", 0.3017, 0, 0.1417], ["F", "8j", 0.1573, 0.3098, 0.4046]]}}, "notes_on_the_results": {"notes": ["The crystal's relaxation began in space group C2/m with 10 atoms in the primitive cell, and didn't keep that symmetry.", "Through its 3 Cl and 4 F, Np shares edges with 3 Np.", "The strongest bonds, judged by their lengths, form layers, and the shortest contact between those is Cl–F at 3.17 Å.", "The NpCl₄ in the mixture lies 5 meV per atom below a measured form, which is in space group I4_1/amd (COD 4031207).", "The band gap is indirect, from Γ to the zone-boundary point k = (0.5, −0.5, 0). The least direct gap lies at Γ. r²SCAN puts the filled 5f levels of neptunium too high and the empty ones too low, so the real gap may be much wider than r²SCAN's, as it was by 1.5 to 2 eV in our tests of three dioxides. Here k is in the reciprocal axes of the conventional cell."]}, "run_times": {"relaxation_and_ground_state": ["r²SCAN+rVV10 single point, 11 runs (spin-polarised): from 28 s (10 atoms, 90 k-points, light settings) to 6.7 min (10 atoms, 180 k-points) on 16 vCPUs, summing to 19 min.", "r²SCAN+rVV10 single point, 24 runs: from 29 s (10 atoms, 4×4×4 k-mesh, spin-polarised, light settings) to 33 min (20 atoms, 32 k-points, spin-polarised, light settings) on 4 vCPUs, summing to 92 min.", "r²SCAN+rVV10 single point, 3 runs (20 atoms, spin-polarised, light settings): from 8 s (42 k-points) to 31 s (54 k-points) on one H100 GPU, summing to 65 s.", "r²SCAN+rVV10 relaxation, 4 runs (spin-polarised): from 3.8 min (10 atoms, 180 k-points, 2 steps) to 22 min (20 atoms, 24 k-points, 17 steps) on 4 vCPUs, summing to 50 min.", "r²SCAN+rVV10 relaxation, 2 runs (spin-polarised): 9 s (10 atoms, 84 k-points, 2 steps) and 54 s (20 atoms, 96 k-points, 4 steps) on one H100 GPU.", "r²SCAN+rVV10 relaxation, 3 runs (20 atoms, spin-polarised): from 18 min (96 k-points, 2 steps) to 31 min (24 k-points, 17 steps) on 16 vCPUs (AMD EPYC), summing to 69 min.", "r²SCAN+rVV10 relaxation, with its SCF unconverged, 2 runs (20 atoms, 24 k-points, spin-polarised): 7.4 to 12 min each on 4 vCPUs (Intel Xeon).", "r²SCAN+rVV10 relaxation, with its SCF unconverged, 2 runs (20 atoms, 96 k-points, spin-polarised): 4.5 to 13 min each on 16 vCPUs.", "r²SCAN+rVV10 relaxation, unconverged (20 atoms, 24 k-points, spin-polarised, 30 steps): 56 min on 16 vCPUs (Intel Xeon).", "r²SCAN+rVV10 single point with band energies (10 atoms, 180 k-points, bands at 180 k-points, spin-polarised): 4.9 min on 16 vCPUs (AMD EPYC).", "r²SCAN+rVV10 single point with band energies (10 atoms, 180 k-points, bands at 53 k-points, spin-polarised): 36 s on one H100 GPU.", "r²SCAN+rVV10 single point with band energies (10 atoms, 36 k-points, bands at 13 k-points, spin-polarised): 9.2 min on 4 vCPUs (Intel Xeon Platinum 8488C).", "r²SCAN+rVV10 single point with band energies, with its SCF unconverged (10 atoms, 180 k-points, bands at 53 k-points, spin-polarised): 28 min on 4 vCPUs (Intel Xeon Platinum 8124M).", "r²SCAN+rVV10+SOC single point with band energies (10 atoms, 36 k-points, bands at 13 k-points): 7.1 min on 4 vCPUs (AMD EPYC 9R45).", "r²SCAN+rVV10+SOC single point with band energies (10 atoms, 36 k-points, with a search for the band edges over many further k-points): 51 s on one H100 GPU.", "Together these used 58 vCPU-hours and 3.6 min of an H100."]}}